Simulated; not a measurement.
{"formula": "NdAlGe", "space_group": "I4_1md", "property": "relaxed structure and ground state", "method": {"name": "BLYP", "program": "our DFT code", "in_general": "The crystal is relaxed with density functional theory in our DFT code, a plane-wave PAW code, using BLYP, a GGA functional, with spin. DFT starts from a learned potential's guess (PET-MAD or PET-OMat) where that lies near the starting structure, and from the starting structure too where the guess goes far. A few collinear magnetic orders are tried wherever a moment survives, and the relaxation keeps the starting symmetry unless such an order lowers it. All this is at 0 K, for perfectly ordered crystals, without zero-point energy, spin–orbit coupling, a Hubbard U or long-range dispersion forces.", "caveats": ["Holding 4f in the core can leave false steps in formation energy against La and Lu, which keep it in the valence. We haven't measured them in BLYP. A frozen 4f shell overstates the lanthanides' contraction. In our r²SCAN tests against measured cells, insulators' volumes were typically 2% too large with Pr or Nd and 1 to 2% too small with Dy to Tm, against 0.5% too large with Y, La or Lu.", "Our PAW files hold the 4f electrons of Nd in the core, as those of a trivalent ion, so its 4f moments and levels are left out unless a method treats that shell by name."]}, "notes": ["Nd is calculated as trivalent, with its 4f electrons held in the core, so their moment and levels are left out. Its PAW file is pslibrary's, regenerated by Quantum ESPRESSO 7.5's atomic code with an added f projector that was set by agreement with VASP.", "Holding 4f in the core can leave false steps in formation energy against La and Lu, which keep it in the valence. We haven't measured them in BLYP. A frozen 4f shell overstates the lanthanides' contraction. In our r²SCAN tests against measured cells, insulators' volumes were typically 2% too large with Pr or Nd and 1 to 2% too small with Dy to Tm, against 0.5% too large with Y, La or Lu."], "structure": {"cell": {"a": 4.371, "c": 14.82}, "sites": [["Nd", "4a", 0, 0, 0], ["Al", "4a", 0, 0, 0.4162], ["Ge", "4a", 0, 0, 0.5832]], "relaxed_in": "BLYP", "starting_structure": "a calculated one from the Materials Project", "before_relaxation": {"space_group": "I4_1md", "cell": {"a": 4.268, "c": 14.655}, "sites": [["Nd", "4a", 0, 0, 0], ["Al", "4a", 0, 0, 0.416], ["Ge", "4a", 0, 0, 0.5821]]}}, "values": {"volume_Å3_per_atom": 23.59, "density_g_per_cm3": 5.72, "formation_energy_eV_per_atom": -0.645, "band_gap_eV": 0.0, "magnetic_order_without_4f_moments": "none"}, "notes_on_the_results": {"notes": ["Relaxed NdAlGe: space group I4_1md, 6 atoms in the primitive cell, 23.59 Å³ per atom, 5.72 g/cm³", "Neighbours: Nd has 6 Al (2 at 3.29 and 4 at 3.33 Å) and 6 Ge (2 at 3.30 and 4 at 3.33 Å). Al has 3 Ge (1 at 2.47 and 2 at 2.51 Å) and 6 Nd (2 at 3.29 and 4 at 3.33 Å). Ge has 3 Al (1 at 2.47 and 2 at 2.51 Å) and 6 Nd (2 at 3.30 and 4 at 3.33 Å).", "Formation energy: −0.645 eV per atom, from double hcp Nd (space group P6_3/mmc), fcc Al (space group Fm-3m) and Ge (space group Fd-3m).", "Magnetism: no moments. No lower state came from starting with parallel spins. Nd's 4f moment is left out, since its 4f electrons are held in the core.", "Band gap (BLYP): none, as the valence and conduction bands overlap, by at least 0.23 eV. The density of states at the Fermi level, averaged over about 0.1 eV, is 0.15 per eV per atom."]}, "run_times": {"this_calculation": ["Our DFT code, BLYP single point, 5 runs (6 atoms): from 3 s (243 k-points, light settings) to 11 s (243 k-points, spin-polarised, light settings) on 4 vCPUs, summing to 38 s.", "Our DFT code, BLYP relaxation (6 atoms, 400 k-points, 5 steps): 17 s on 4 vCPUs (AMD EPYC).", "Our DFT code, BLYP single point with band energies, 3 runs (6 atoms, 400 k-points): from 6 s (bands at 41 k-points) to 13 s (bands at 172 k-points) on 4 vCPUs (AMD EPYC), summing to 27 s.", "Our DFT code, BLYP single point with band energies (6 atoms, 400 k-points, bands at 546 k-points): 14 s on 16 vCPUs (AMD EPYC).", "Together these used 9.2 vCPU-minutes."]}}